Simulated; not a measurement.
{"formula": "La2PdCu3Al4", "space_group": "P-4m2", "property": "orbital make-up of the electronic states", "method": {"name": "r²SCAN, with Löwdin's projections of the states", "program": "our DFT code", "known_error": "In our tests on 61 crystals, our DFT code and VASP agreed within 0.05 eV on a centre and 1 point on a share nine times in ten, but another choice of orbitals often changes a share by 10 to 60% of itself, and typically moves a centre by 0.1 eV, or by 0.3 for an early metal's d and 0.7 for a metal's p."}, "notes": ["Our DFT code projects the states on free atoms' orbitals, made orthogonal by Löwdin's method, and our own script averages over energy, so counts and shares are approximate.", "A shell's centre is the mean energy of the middle 80% of its filled states, over all its element's atoms, and its marks are the means around their 10% and 90% points. Its count includes its share of the bonds, so a formally empty shell has one too.", "Energies are from the Fermi level, and states are counted down to −12 eV, or −17 for La 5d and Al 3p. A shell may have gaps between its marks, so its centre is a mean and needn't be a level. Weight in a distant band can pull a mark far out, and the centre too.", "Densities of states are of both spins, and are converged to about 5%, except beside narrow peaks and in dips. Those at the Fermi level are averaged over about 0.1 eV, so beside a steep edge they take in its tail.", "The rest of the states lies in shells that aren't named, such as most elements' outer s, or in no orbital, as between the atoms. Most metals' empty p shells aren't projected on, so their neighbours' counts and shares take in part of that weight.", "The d shell of La is wide enough to take in part of the neighbours' states, so its weight in the filled states and at the Fermi level can be too high.", "The f shell of La is empty in the free atom, so its count is mixed in from other states, and its weight in the filled states and at the Fermi level depends much on the projection."], "values": {"filled_shells": {"La 5d": {"electrons_per_atom": 2.2, "centre_eV": -2.16, "lower_mark_eV": -5.8, "upper_mark_eV": -0.2}, "La 4f": {"electrons_per_atom": 0.1, "centre_eV": -1.73, "lower_mark_eV": -4.4, "upper_mark_eV": -0.2}, "Pd 4d": {"electrons_per_atom": 9.3, "centre_eV": -3.61, "lower_mark_eV": -4.8, "upper_mark_eV": -2.3}, "Cu 3d": {"electrons_per_atom": 9.7, "centre_eV": -3.35, "lower_mark_eV": -4.0, "upper_mark_eV": -2.7}, "Al 3p": {"electrons_per_atom": 2.3, "centre_eV": -2.53, "lower_mark_eV": -6.9, "upper_mark_eV": -0.3}}, "states_at_the_fermi_level_per_eV_per_atom": 0.7, "mean_states_per_eV_per_atom_in_ranges_from_the_fermi_level": {"−1.5 to 0 eV": 0.57, "−0.3 to 0 eV": 0.67, "0 to 0.3 eV": 0.62, "0 to 1.5 eV": 0.41}, "shares_at_the_fermi_level_percent": {"Al 3p": 40, "La 5d": 37, "Cu 3d": 6, "Pd 4d": 4, "La 4f": 2, "the rest": 11}, "states_at_the_fermi_level_per_eV_per_atom_of_its_element": {"La 5d": 1.29, "La 4f": 0.081, "Pd 4d": 0.27, "Cu 3d": 0.14, "Al 3p": 0.71}}, "structure": {"cell": {"a": 4.303, "c": 10.227}, "sites": [["La", "2g", 0, 0.5, 0.25], ["Pd", "1a", 0, 0, 0], ["Cu", "1b", 0.5, 0.5, 0], ["Cu", "2g", 0, 0.5, 0.6292], ["Al", "1c", 0.5, 0.5, 0.5], ["Al", "1d", 0, 0, 0.5], ["Al", "2g", 0, 0.5, 0.875]], "relaxed_in": "r²SCAN", "starting_structure": "a calculated one from the Alexandria database"}, "ground_state": {"method": "r²SCAN", "program": "our DFT code", "energy_above_hull_meV_per_atom": 46, "magnetic_order": "none"}, "notes_on_the_results": {"notes": ["Within 1.5 eV of the Fermi level the density of states, per eV and atom and averaged over about 0.1 eV, is highest (0.71) at +0.05 eV. It stays above half of that from −1.68 to +1.08 eV, which reaches beyond those 1.5 eV. Within 1.5 eV of the Fermi level it is lowest (0.27) at +1.40 eV."]}, "run_times": {"this_property": ["Our DFT code, r²SCAN single point with density of states (10 atoms, 256 k-points, 1,575-point k-mesh for the density of states): 28 s on 16 vCPUs (AMD EPYC)."]}}